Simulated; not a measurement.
{"formula": "Rh7Sn3B2", "space_group": "Cmmm", "property": "Bader charges", "method": {"name": "r²SCAN, with Bader's analysis of the density", "program": "our DFT code", "known_error": "In our tests on over 100 crystals, our DFT code's and VASP's mean charges of an element differed by 0.01 e in the median, and by about 0.3 e at most, in perchlorates, where our DFT code's match a calculation with all the electrons."}, "notes": ["Sites are numbered by element in the order of the structure's list, and are given only where an element's atoms differ by 0.05 e or more.", "A Bader charge is not an oxidation state: in a salt it's usually smaller, and in an alloy it also counts how the atoms share the space.", "Our own script averages the atoms' charges, and gives any maximum of the density on a bond between two like atoms of a non-metal or metalloid to those atoms.", "Electrons between the atoms, as in an electride, count as an atom's unless the density has a maximum there.", "The values leave out spin–orbit coupling."], "structure": {"cell": {"a": 4.107, "b": 20.554, "c": 4.097}, "sites": [["Rh", "2a", 0, 0, 0], ["Rh", "4i", 0, 0.2032, 0], ["Rh", "4i", 0, 0.398, 0], ["Rh", "4j", 0, 0.0938, 0.5], ["Sn", "2c", 0.5, 0, 0.5], ["Sn", "4j", 0, 0.3081, 0.5], ["B", "4i", 0, 0.1046, 0]], "relaxed_in": "r²SCAN", "starting_structure": "a calculated one from the Alexandria database"}, "values": {"mean_charges_e": {"Rh": -0.36, "Sn": 0.77, "B": 0.11}, "charges_of_unlike_sites_e": {"Rh1": -0.26, "Rh2": -0.46, "Rh3": -0.34, "Rh4": -0.34, "Sn1": 0.86, "Sn2": 0.73}, "mean_basin_volumes_Å3": {"Rh": 15.9, "Sn": 16.6, "B": 5.9}}, "ground_state": {"method": "r²SCAN", "program": "our DFT code", "energy_above_hull_meV_per_atom": 81, "magnetic_order": "none"}, "run_times": {"this_property": ["Our DFT code, r²SCAN single point with Bader charges (12 atoms, 560 k-points): 17 s on 16 vCPUs (AMD EPYC)."]}}